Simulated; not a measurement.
{"formula": "Au5As3", "space_group": "Amm2", "property": "orbital make-up of the electronic states", "method": {"name": "r²SCAN, with Löwdin's projections of the states", "program": "our DFT code", "known_error": "In our tests on 61 crystals, our DFT code and VASP agreed within 0.05 eV on a centre and 1 point on a share nine times in ten, but another choice of orbitals often changes a share by 10 to 60% of itself, and typically moves a centre by 0.1 eV, or by 0.3 for an early metal's d and 0.7 for a metal's p."}, "notes": ["Our DFT code projects the states on free atoms' orbitals, made orthogonal by Löwdin's method, and our own script averages over energy, so counts and shares are approximate.", "A shell's centre is the mean energy of the middle 80% of its filled states, over all its element's atoms, and its marks are the means around their 10% and 90% points. Its count includes its share of the bonds, so a formally empty shell has one too.", "Energies are from the Fermi level, and states are counted down to −12 eV, or −17 for As 4s and As 4p. A shell may have gaps between its marks, so its centre is a mean and needn't be a level. Weight in a distant band can pull a mark far out, and the centre too.", "Densities of states are of both spins, and are converged to about 5%, except beside narrow peaks and in dips. Those at the Fermi level are averaged over about 0.1 eV, so beside a steep edge they take in its tail.", "The rest of the states lies in shells that aren't named, such as most elements' outer s, or in no orbital, as between the atoms. Most metals' empty p shells aren't projected on, so their neighbours' counts and shares take in part of that weight.", "These states are calculated without spin–orbit coupling, which would split Au 5d."], "structure": {"cell": {"a": 6.806, "b": 5.87, "c": 15.637}, "sites": [["Au", "2a", 0, 0, 0.0009], ["Au", "2a", 0, 0, 0.5], ["Au", "8f", 0.2078, 0.2494, 0.6342], ["Au", "8f", 0.2792, 0.2498, 0.3916], ["As", "4d", 0, 0.2089, 0.2831], ["As", "4e", 0.5, 0.2078, 0.0267], ["As", "4e", 0.5, 0.2084, 0.7408]], "relaxed_in": "r²SCAN", "starting_structure": "a calculated one from the Alexandria database"}, "values": {"filled_shells": {"Au 5d": {"electrons_per_atom": 9.6, "centre_eV": -4.41, "lower_mark_eV": -6.1, "upper_mark_eV": -2.6}, "As 4s": {"electrons_per_atom": 1.8, "centre_eV": -11.03, "lower_mark_eV": -13.4, "upper_mark_eV": -3.4}, "As 4p": {"electrons_per_atom": 3.4, "centre_eV": -3.93, "lower_mark_eV": -7.6, "upper_mark_eV": -0.8}}, "states_at_the_fermi_level_per_eV_per_atom": 0.27, "mean_states_per_eV_per_atom_in_ranges_from_the_fermi_level": {"−1.5 to 0 eV": 0.39, "−0.3 to 0 eV": 0.33, "0 to 0.3 eV": 0.27, "0 to 1.5 eV": 0.29}, "shares_at_the_fermi_level_percent": {"As 4p": 46, "Au 5d": 23, "As 4s": 4, "the rest": 26}, "states_at_the_fermi_level_per_eV_per_atom_of_its_element": {"Au 5d": 0.1, "As 4s": 0.031, "As 4p": 0.33}}, "ground_state": {"method": "r²SCAN", "program": "our DFT code", "energy_above_hull_meV_per_atom": 95, "magnetic_order": "none"}, "notes_on_the_results": {"notes": ["Within 1.5 eV of the Fermi level the density of states, per eV and atom and averaged over about 0.1 eV, is highest (0.46) at −1.30 eV. Within 1.5 eV of the Fermi level it is lowest (0.25) at +0.05 eV."]}, "run_times": {"this_property": ["Our DFT code, r²SCAN single point with density of states (16 atoms, 245 k-points, 1,440-point k-mesh for the density of states): 5.5 min on 16 vCPUs (Intel Xeon)."]}}